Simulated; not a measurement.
{"formula": "La2Pt4Sn3Sb", "space_group": "P-4m2", "property": "orbital make-up of the electronic states", "method": {"name": "r²SCAN, with Löwdin's projections of the states", "program": "our DFT code", "known_error": "In our tests on 61 crystals, our DFT code and VASP agreed within 0.05 eV on a centre and 1 point on a share nine times in ten, but another choice of orbitals often changes a share by 10 to 60% of itself, and typically moves a centre by 0.1 eV, or by 0.3 for an early metal's d and 0.7 for a metal's p."}, "notes": ["Our DFT code projects the states on free atoms' orbitals, made orthogonal by Löwdin's method, and our own script averages over energy, so counts and shares are approximate.", "A shell's centre is the mean energy of the middle 80% of its filled states, over all its element's atoms, and its marks are the means around their 10% and 90% points. Its count includes its share of the bonds, so a formally empty shell has one too.", "Energies are from the Fermi level, and states are counted down to −12 eV, or −17 for La 5d, Sn 5s, Sn 5p, Sb 5s and Sb 5p. A shell may have gaps between its marks, so its centre is a mean and needn't be a level. Weight in a distant band can pull a mark far out, and the centre too.", "Densities of states are of both spins, and are converged to about 5%, except beside narrow peaks and in dips. Those at the Fermi level are averaged over about 0.1 eV, so beside a steep edge they take in its tail.", "The rest of the states lies in shells that aren't named, such as most elements' outer s, or in no orbital, as between the atoms. Most metals' empty p shells aren't projected on, so their neighbours' counts and shares take in part of that weight.", "The d shell of La is wide enough to take in part of the neighbours' states, so its weight in the filled states and at the Fermi level can be too high.", "The f shell of La is empty in the free atom, so its count is mixed in from other states, and its weight in the filled states and at the Fermi level depends much on the projection.", "These states are calculated without spin–orbit coupling, which would split Pt 5d, Sb 5p and Sn 5p."], "values": {"filled_shells": {"La 5d": {"electrons_per_atom": 2.1, "centre_eV": -2.51, "lower_mark_eV": -7.2, "upper_mark_eV": -0.3}, "La 4f": {"electrons_per_atom": 0.2, "centre_eV": -1.86, "lower_mark_eV": -4.9, "upper_mark_eV": -0.2}, "Pt 5d": {"electrons_per_atom": 9.1, "centre_eV": -3.62, "lower_mark_eV": -5.3, "upper_mark_eV": -1.9}, "Sn 5s": {"electrons_per_atom": 1.4, "centre_eV": -7.96, "lower_mark_eV": -9.5, "upper_mark_eV": -2.3}, "Sn 5p": {"electrons_per_atom": 2.7, "centre_eV": -3.44, "lower_mark_eV": -6.1, "upper_mark_eV": -0.6}, "Sb 5s": {"electrons_per_atom": 1.6, "centre_eV": -10.27, "lower_mark_eV": -11.8, "upper_mark_eV": -3.5}, "Sb 5p": {"electrons_per_atom": 3.3, "centre_eV": -4.24, "lower_mark_eV": -7.3, "upper_mark_eV": -1.1}}, "states_at_the_fermi_level_per_eV_per_atom": 0.52, "mean_states_per_eV_per_atom_in_ranges_from_the_fermi_level": {"−1.5 to 0 eV": 0.51, "−0.3 to 0 eV": 0.55, "0 to 0.3 eV": 0.51, "0 to 1.5 eV": 0.44}, "shares_at_the_fermi_level_percent": {"La 5d": 30, "Sn 5p": 25, "Pt 5d": 22, "La 4f": 5, "Sb 5p": 4, "Sn 5s": 4, "Sb 5s": 2, "the rest": 8}, "states_at_the_fermi_level_per_eV_per_atom_of_its_element": {"La 5d": 0.78, "La 4f": 0.13, "Pt 5d": 0.29, "Sn 5s": 0.062, "Sn 5p": 0.42, "Sb 5s": 0.085, "Sb 5p": 0.23}}, "structure": {"cell": {"a": 4.686, "c": 10.424}, "sites": [["La", "2g", 0, 0.5, 0.2405], ["Pt", "1a", 0, 0, 0], ["Pt", "1b", 0.5, 0.5, 0], ["Pt", "2g", 0, 0.5, 0.6236], ["Sn", "1c", 0.5, 0.5, 0.5], ["Sn", "2g", 0, 0.5, 0.8749], ["Sb", "1d", 0, 0, 0.5]], "relaxed_in": "r²SCAN", "starting_structure": "a calculated one from the Alexandria database"}, "ground_state": {"method": "r²SCAN", "program": "our DFT code", "energy_above_hull_meV_per_atom": 57, "magnetic_order": "none"}, "notes_on_the_results": {"notes": ["Within 1.5 eV of the Fermi level the density of states, per eV and atom and averaged over about 0.1 eV, is highest (0.67) at +1.40 eV. Within 1.5 eV of the Fermi level it is lowest (0.30) at +0.75 eV."]}, "run_times": {"this_property": ["Our DFT code, r²SCAN single point with density of states (10 atoms, 256 k-points, 1,372-point k-mesh for the density of states): 39 s on 16 vCPUs (AMD EPYC)."]}}